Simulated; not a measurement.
{"formula": "RhSi", "space_group": "Pnma", "property": "Seebeck coefficient against doping and temperature", "of": {"carriers": "holes"}, "method": {"name": "Boltzmann equation at a constant relaxation time, on HSE06's bands with spin–orbit coupling, as our own script fitted them to its levels and r²SCAN's", "program": "Our DFT code and BoltzTraP2 26.3.1", "known_error": "In our tests on five undoped semimetals at 300 K, it had the wrong sign in two, and missed the measured coefficients by 8 to 79 μV/K, while it gave another, Fe₂VAl, a false gap of about 1 eV. In later tests with our DFT code on ScAs and WSi₂, whose bands overlap by over 1 eV, it had the right signs, and missed their small coefficients by up to 7 μV/K. Our only test on a doped crystal whose bands overlap by over 0.1 eV in r²SCAN was Cu₃SbSe₄, which is really a semiconductor, and there it missed measured coefficients by up to 370 μV/K."}, "notes": ["BoltzTraP2 interpolated the bands from 815 k-points that symmetry leaves distinct, and misses further points near the edges by about 6 meV.", "Each mass is that of one parabolic band with as many holes and the same conductivity or Seebeck coefficient. Those are of the holes alone, and count the undoped crystal's own among them.", "The values without an axis are for grains of all orientations side by side.", "While one sign of carrier conducts, the coefficient depends on how the relaxation time changes with energy, and not on its length. The second set of values has scattering in proportion to the density of states, which in doped crystals missed measurements by more, nearly always falling short, and sometimes had the wrong sign. Among undoped semimetals it had the measured sign in CoSi, NbP, NbAs, TaAs and ScAs, but on r²SCAN's bands not in Fe₂VAl.", "Doping only moves the Fermi level in the static crystal's bands, which is crude at 10²¹ per cm³. Phonon drag and polarons are left out, and whether the crystal can be so doped or so heated isn't calculated."], "caution": "Some of these results are doubtful; see the notes after them.", "values": {"net_doping_per_cm3": [1e+18, 1e+19, 1e+20, 1e+21], "seebeck_coefficient_microvolt_per_K": {"300 K": [-23, -23, -23, -9], "600 K": [-26, -26, -25, -10], "900 K": [-25, -25, -24, -9]}, "seebeck_coefficient_with_scattering_by_density_of_states_microvolt_per_K": {"300 K": [-8, -8, -8, -13], "600 K": [-17, -17, -17, -22], "900 K": [-31, -31, -31, -30]}, "seebeck_coefficient_by_axis_microvolt_per_K": {"a": {"300 K": [4, 4, 4, 11], "600 K": [14, 14, 16, 30], "900 K": [28, 28, 30, 50]}, "b": {"300 K": [-37, -37, -38, -26], "600 K": [-48, -48, -48, -35], "900 K": [-51, -51, -50, -38]}, "c": {"300 K": [2, 2, 2, 10], "600 K": [13, 13, 13, 19], "900 K": [20, 20, 21, 25]}}, "conductivity_over_relaxation_time_1e18_per_ohm_m_s": {"300 K": [120, 120, 120, 94], "600 K": [120, 120, 120, 110], "900 K": [130, 130, 120, 120]}, "conductivity_over_relaxation_time_by_axis_1e18_per_ohm_m_s": {"a": {"300 K": [29, 29, 29, 31], "600 K": [30, 30, 30, 33], "900 K": [33, 33, 33, 36]}, "b": {"300 K": [230, 230, 220, 150], "600 K": [230, 230, 220, 180], "900 K": [240, 240, 240, 200]}, "c": {"300 K": [100, 100, 100, 100], "600 K": [100, 100, 100, 110], "900 K": [100, 100, 100, 110]}}, "undoped_seebeck_coefficient_microvolt_per_K": {"300 K": -23, "600 K": -26, "900 K": -25}, "undoped_seebeck_coefficient_with_scattering_by_density_of_states_microvolt_per_K": {"300 K": -8, "600 K": -17, "900 K": -31}, "undoped_seebeck_coefficient_by_axis_microvolt_per_K": {"a": {"300 K": 4, "600 K": 14, "900 K": 27}, "b": {"300 K": -37, "600 K": -48, "900 K": -51}, "c": {"300 K": 2, "600 K": 13, "900 K": 20}}, "undoped_conductivity_over_relaxation_time_1e18_per_ohm_m_s": {"300 K": 120, "600 K": 120, "900 K": 130}, "undoped_conductivity_over_relaxation_time_by_axis_1e18_per_ohm_m_s": {"a": {"300 K": 29, "600 K": 30, "900 K": 33}, "b": {"300 K": 230, "600 K": 230, "900 K": 240}, "c": {"300 K": 100, "600 K": 100, "900 K": 100}}, "undoped_carriers_of_each_sign_per_cm3": {"300 K": 7e+20, "600 K": 8.1e+20, "900 K": 9.9e+20}, "fermi_level_below_the_valence_band_top_eV": {"300 K": [0.17, 0.17, 0.18, 0.26], "600 K": [0.18, 0.18, 0.18, 0.25], "900 K": [0.18, 0.18, 0.18, 0.25]}, "conductivity_mass_in_electron_masses": {"300 K": [0.41, 0.42, 0.42, 0.52], "600 K": [0.47, 0.47, 0.48, 0.56], "900 K": [0.55, 0.55, 0.56, 0.64]}, "seebeck_mass_in_electron_masses": {"300 K": [0.98, 0.98, 0.96, 1.1], "600 K": [1.1, 1.1, 1.1, 1.3], "900 K": [1.3, 1.3, 1.3, 1.4]}, "overlap_of_these_bands_eV": 0.42}, "structure": {"cell": {"a": 5.545, "b": 3.089, "c": 6.379}, "sites": [["Rh", "4c", 0.0021, 0.25, 0.2026], ["Si", "4c", 0.1838, 0.25, 0.5568]], "relaxed_in": "r²SCAN", "starting_structure": "a calculated one from the Materials Project"}, "ground_state": {"method": "r²SCAN", "program": "our DFT code", "energy_above_hull_meV_per_atom": 0, "magnetic_order": "none"}, "notes_on_the_results": {"notes": ["The bands are r²SCAN's, corrected by a fit to HSE06's own levels at 102 k-points. Near the edges the fit misses a point that is left out of it by about 22 meV, on average.", "The bands have an overlap of 0.42 eV, against an overlap of 0.27 eV in r²SCAN with spin–orbit coupling. A narrow gap or an overlap can change much with the method, and these results with it. HSE06 was made self-consistent on a thin k-mesh, which can widen a narrow gap by about 0.05 eV.", "Within 0.3 eV of their top, the valence bands have maxima at a point near k = (0.14, 0.32, 0.08) (4 valleys), at the zone-boundary point k = (0.5, 0.5, 0.5) (one valley, shared by 2 bands, 0.29 eV lower) and at a point near k = (0.03, 0.49, 0.02) (one valley, 0.30 eV lower). Here k is in the reciprocal axes of the conventional cell. Near the valence band's top the fit misses one of HSE06's own levels by 28 meV, so a valley there may be only the fit's, and the holes' masses and coefficients may be well off. Near the conduction band's bottom the fit misses one of HSE06's own levels by 41 meV. Valleys with a barrier of under 15 meV between them count as one.", "If the real crystal has a gap, even HSE06 may leave it too narrow or closed, since the structure was relaxed without one, which can move the bonds that set it.", "The undoped crystal's own electrons and holes change the coefficient by 10 μV/K or more up to 10²¹ per cm³ at 300 K, up to 10²¹ at 600 K and up to 10²¹ at 900 K, and the second set's often at heavier doping and lower temperature too. Those values, of which some even have their sign reversed, hang on the overlap, and on giving electrons and holes the same relaxation time.", "The undoped values hang on the overlap, and the coefficient above all on the assumption that electrons and holes have the same relaxation time.", "No doping that was calculated gives the coefficient the carriers' own sign, so they have no power factor.", "The remaining notes are on the crystal's structure and ground state.", "Only estimates put some other structures of this formula higher, so one may still be lower. They rest partly on a stored DFT result in VASP's r²SCAN, shifted by a fit to the scale of our DFT code's r²SCAN, and partly on a structure that a learned potential relaxed, and DFT didn't."]}, "run_times": {"this_property": ["Our DFT code, r²SCAN+SOC single point with band energies, 11 runs (8 atoms, 480 k-points): from 13 s (bands at 14 k-points) to 39 s (bands at 125 k-points) on 16 vCPUs (AMD EPYC), summing to 3.6 min.", "Gaussian-process model of a hybrid's correction to the bands, 5 runs: 2 to 5 s each on 4 vCPUs (Intel Xeon), summing to 15 s.", "Our DFT code, HSE06+SOC single point with band energies, 4 runs (8 atoms, 32 k-points, light settings): from 4.4 min (bands at 20 k-points) to 6.7 min (bands at 28 k-points) on 16 vCPUs (AMD EPYC), summing to 21 min.", "BoltzTraP2, band interpolation and Boltzmann transport (8 atoms, 10 bands, 815 irreducible k-points): 40 s on 4 vCPUs (Intel Xeon).", "BoltzTraP2, band interpolation and search for valleys (8 atoms, 10 bands, 815 irreducible k-points): 35 s on 4 vCPUs (Intel Xeon).", "Together these used 6.6 vCPU-hours."]}}